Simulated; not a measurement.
{"formula": "CsHS2O6F2", "space_group": "C2/c", "property": "orbital make-up of the electronic states", "method": {"name": "r²SCAN, with Löwdin's projections of the states", "program": "our DFT code", "known_error": "In our tests on 61 crystals, our DFT code and VASP agreed within 0.05 eV on a centre and 1 point on a share nine times in ten, but another choice of orbitals often changes a share by 10 to 60% of itself, and typically moves a centre by 0.1 eV, or by 0.3 for an early metal's d and 0.7 for a metal's p."}, "notes": ["Our DFT code projects the states on free atoms' orbitals, made orthogonal by Löwdin's method, and our own script averages over energy, so counts and shares are approximate.", "A shell's centre is the mean energy of the middle 80% of its filled states, over all its element's atoms, and its marks are the means around their 10% and 90% points. Its count includes its share of the bonds, so a formally empty shell has one too.", "Energies are from the valence-band top, and states are counted down to −12 eV, or −17 for Cs 5p. A shell may have gaps between its marks, so its centre is a mean and needn't be a level. Weight in a distant band can pull a mark far out, and the centre too.", "The shares of the highest filled and the lowest empty state are means over any states that are degenerate with them. Those within 0.3 eV can differ, since a flatter band nearby can outweigh that state.", "The empty d shell of Cs isn't projected on, so the other atoms' shares take in part of that weight.", "These states are calculated without spin–orbit coupling, which would split Cs 5p.", "The remaining notes are on the crystal's structure and ground state.", "The gap in r²SCAN is typically 20 to 30% too narrow, by our tests."], "caution": "Some of these results are doubtful; see the notes after them.", "values": {"filled_shells": {"Cs 5p": {"electrons_per_atom": 6.0, "centre_eV": -4.79, "lower_mark_eV": -5.5, "upper_mark_eV": -3.9}, "H 1s": {"electrons_per_atom": 0.4, "centre_eV": -8.73, "lower_mark_eV": -10.2, "upper_mark_eV": -4.2}, "S 3p": {"electrons_per_atom": 1.3, "centre_eV": -5.94, "lower_mark_eV": -8.8, "upper_mark_eV": -2.6}, "O 2p": {"electrons_per_atom": 4.8, "centre_eV": -2.54, "lower_mark_eV": -6.6, "upper_mark_eV": -0.4}, "F 2p": {"electrons_per_atom": 5.4, "centre_eV": -4.62, "lower_mark_eV": -8.6, "upper_mark_eV": -2.1}}, "shares_within_0.3_eV_of_the_valence_band_top_percent": {"O 2p": 99, "the rest": 1}, "shares_within_0.3_eV_of_the_conduction_band_bottom_percent": {"O 2p": 7, "F 2p": 3, "H 1s": 3, "S 3p": 1, "the rest": 86}, "shares_of_the_highest_filled_state_percent": {"O 2p": 99, "the rest": 1}, "shares_of_the_lowest_empty_state_percent": {"O 2p": 6, "F 2p": 3, "H 1s": 2, "S 3p": 1, "the rest": 88}}, "structure": {"cell": {"a": 13.642, "b": 7.655, "c": 9.483, "beta": 129.38}, "sites": [["Cs", "4e", 0, 0.1156, 0.25], ["H", "4c", 0.25, 0.25, 0], ["S", "8f", 0.1711, 0.3474, 0.7179], ["O", "8f", 0.0768, 0.2142, 0.6455], ["O", "8f", 0.2193, 0.3853, 0.6245], ["O", "8f", 0.2263, 0.1641, 0.0811], ["F", "8f", 0.1015, 0.4784, 0.2015]], "relaxed_in": "r²SCAN", "starting_structure": "a calculated one from the Materials Project"}, "ground_state": {"method": "r²SCAN", "program": "our DFT code", "energy_above_hull_meV_per_atom": 0, "magnetic_order": "none"}, "notes_on_the_results": {"notes": ["What a shell has below the lowest energy that is counted, as in the 2s bands of N, O and F, is left out, so its count can be short. That limit may run through a band here, so the marks and centres of H 1s may depend on it.", "The highest energy at which Cs 5p holds most of the states is −4.60 eV, and the next band begins 0.05 eV above that.", "The rest of the states lies in shells that aren't named, such as most elements' outer s, or in no orbital, as between the atoms. At the conduction-band bottom it is so large that the named shells are a poor description. Most metals' empty p shells aren't projected on, so their neighbours' counts and shares take in part of that weight."]}, "run_times": {"this_property": ["Our DFT code, r²SCAN single point with density of states (24 atoms, 5×5×5 k-mesh, 10×10×10 k-mesh for the density of states): 54 s on 16 vCPUs (AMD EPYC)."]}}